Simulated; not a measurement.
{"formula": "Ca3Zn8Ga3", "space_group": "Immm", "property": "plasma frequency and Fermi velocity", "method": {"name": "r²SCAN", "program": "The DFT code and BoltzTraP2 26.3.1", "known_error": "In our tests on 28 metals, its plasma frequencies missed the measured ones by 13% in the median and were mostly too high, most of all in the magnets Fe and FeSn, at 1.7 and 2.6 times the measured."}, "notes": ["BoltzTraP2 interpolated the bands from 6538 irreducible k-points. The sums over the Fermi surface are at 300 K, without spin–orbit coupling. The plasma frequency is Drude's, unscreened. All electrons are taken to have one mean free path λ, which isn't calculated. Correlations that make electrons heavier are left out."], "structure": {"cell": {"a": 4.271, "b": 9.508, "c": 12.71}, "sites": [["Ca", "2a", 0, 0, 0], ["Ca", "4i", 0, 0, 0.3079], ["Zn", "8l", 0, 0.2781, 0.1342], ["Zn", "8l", 0, 0.3644, 0.3316], ["Ga", "2d", 0.5, 0, 0.5], ["Ga", "4h", 0, 0.2169, 0.5]], "relaxed_in": "r²SCAN", "starting_structure": "a calculated one from the Alexandria database"}, "values": {"plasma_frequency_eV": 4.68, "rms_fermi_velocity_1e5_m_per_s": 6.58, "resistivity_times_mean_free_path_1e-16_ohm_m2": 16.0, "lowest_plasma_frequency_eV": 4.05, "highest_plasma_frequency_eV": 5.7, "resistivity_times_mean_free_path_along_best_axis_1e-16_ohm_m2": 11.1, "resistivity_times_mean_free_path_along_worst_axis_1e-16_ohm_m2": 20.6}, "ground_state": {"method": "r²SCAN", "program": "dft", "energy_above_hull_meV_per_atom": 59, "magnetic_order": "none"}, "notes_on_the_results": {"notes": ["The plasma frequency is 5.70 eV along a, 4.09 along b and 4.05 along c, with a root mean square of 4.68. On their own k-mesh, these sums have 0.36 states per eV and atom at the Fermi level.", "The resistivity times λ is 11.1 × 10⁻¹⁶ Ω m² along a, 20.5 along c and 20.6 along b, with a harmonic mean of 16.0."]}, "run_times": {"this_property": ["r²SCAN single point with band energies, 14 runs (14 atoms, 160 k-points): from 13 s (bands at 54 k-points) to 78 s (bands at 2,179 k-points) on 16 vCPUs (AMD EPYC), summing to 9.8 min.", "BoltzTraP2, band interpolation and Boltzmann transport, 5 runs (14 atoms, 7 bands): from 4 s (54 irreducible k-points) to 37 s (2,392 irreducible k-points) on 4 vCPUs (AMD EPYC), summing to 61 s.", "BoltzTraP2, band interpolation and Boltzmann transport (14 atoms, 7 bands, 6,538 irreducible k-points): 2.9 min on 32 vCPUs (AMD EPYC).", "Together these used 4.2 vCPU-hours."]}}